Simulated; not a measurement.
{"material": "amorphous Si₀.₆Al₀.₄O₁.₈ on Ge", "family": "amorphous insulators on silicon, germanium and other cubic channels", "design": {"channel": "Ge", "host": "Si", "guest": "Al", "share": 0.4, "nitrogen": 0}, "what": "one periodic stack of amorphous Si₀.₆Al₀.₄O₁.₈ and Ge(001), with two interfaces", "formula": "Al20Ge88O106Si30", "method": "A stack is periodic, with two abrupt interfaces on Ge(001), and has no native oxide, interlayer, hydrogen or fixed charge. The insulator has just enough extra anions to take the electrons of the faces' cut bonds. The insulator was melted and quenched between the faces by the learned potential PET-MAD, with every mass set to 25 u, under restraints that keep the channel whole, its back bonds free of anions, the anions apart and the film unpolarised. Then r²SCAN relaxed it for up to about eight steps at one k-point, with the channel's inner planes held, and lined up the two sides by the potentials at their atoms. The insulator's edges are medians over 6 cells of the glass alone, which PET-MAD quenched and r²SCAN relaxed. They are from PBE0 with 1/ε∞ of exact exchange, in one snapshot of PET-MAD's zero-point and 300 K vibrations. The channel's edges are HSE06's at r²SCAN's lattice, with the valence edge raised as spin–orbit coupling raises r²SCAN's. The code is our DFT code, but for the channel's lattice and spin–orbit shift and the glass's ε∞, which are VASP's.", "check_against_measurements": {"summary": "This method failed its check, against internal photoemission from one group on 12 channels and photoemission from seven groups on silicon. Between channels, a change in the insulator's conduction edge over the channel's valence edge was 0.68 eV off (root mean square), where 0.5 was allowed and predicting no change gives 0.70. A change of insulator was 0.69 eV off for electrons, against 0.64, and 0.87 for holes, against 0.92. Without silica, both were about twice as far off as predicting no change. Against internal photoemission, the conduction edges of insulators other than silica lay 0.5 eV too low on silicon, on average, and 0.5 eV too high on germanium. Barriers for holes were 0.7 eV too high on average, and Al₂O₃'s and HfO₂'s on silicon 0.9 to 2.3 eV too high. Nine of the alloy channels weren't compared, SiGe among them. The channel's gap, which the barrier for electrons subtracts, is unchecked, as are the density, the permittivity and the bonds.", "properties": {}}, "caveats": ["The potential feels no long-range field, and it sets where the ions near the interface end up, and so the interface's dipole. Melting eight pairs again in r²SCAN moved their mean barriers by up to 0.7 eV, and the standard errors leave that out.", "A stack has a gap if r²SCAN gives it over 0.3 eV at its one k-point. The others are averaged in, and the mean is unsound if they are the majority.", "By our own rule, a cell is partly crystallised if its cations' strongest Bragg peak is over half a perfect crystal's. Glassy ones have 0.15 to 0.4 of it, and some lie between.", "The hybrid's gaps of these glasses can miss those of real films by about 2 eV either way. Silica's is 9.9 eV against a measured 8.9 (Afanas'ev and Stesmans, 2000)."], "this_stack": {"electron_barrier_ev": 4.529, "hole_barrier_ev": 3.562, "r2scan_gap_at_one_k_point_ev": 0.198}, "mean_of_all_stacks": {"electron_barrier_ev": 4.495, "hole_barrier_ev": 3.595, "percent_with_a_gap": 70.0}, "partly_crystallised": false, "strongest_bragg_peak_of_the_cations": 0.228, "mean_atom_of_the_channel_faces": {"bonds_to_insulator_anions": 2.0, "bonds_to_insulator_cations": 0.062, "bonds_along_the_face": 0.125, "share_with_under_four_bonds": 0.062}, "largest_force_left_ev_angstrom": 0.095, "quench_ps": 13.8, "structure_from_learned_potential": {"lattice_angstrom": [[11.361, 0.0, 0.0], [0.0, 11.361, 0.0], [0.0, 0.0, 32.728]], "sites_fractional": [["Ge", 0.0338, 0.019, 0.4219], ["Ge", 0.1889, 0.1818, 0.4292], ["Ge", 0.034, 0.5354, 0.434], ["Ge", 0.2512, 0.7512, 0.4377], ["Ge", 0.5264, 0.0094, 0.4311], ["Ge", 0.7377, 0.2169, 0.4361], ["Ge", 0.5063, 0.5147, 0.4232], ["Ge", 0.7257, 0.7238, 0.4331], ["Ge", 0.1263, 0.3689, 0.3945], ["Ge", 0.3729, 0.1208, 0.3929], ["Ge", 0.136, 0.8677, 0.3846], ["Ge", 0.3745, 0.6401, 0.3857], ["Ge", 0.6286, 0.3643, 0.3918], ["Ge", 0.8766, 0.124, 0.3883], ["Ge", 0.6346, 0.875, 0.3881], ["Ge", 0.8807, 0.6279, 0.3911], ["Ge", 0.9988, 0.2561, 0.3473], ["Ge", 0.2569, 0.0001, 0.3455], ["Ge", 0.999, 0.7502, 0.3458], ["Ge", 0.249, 0.4992, 0.3486], ["Ge", 0.4973, 0.247, 0.3485], ["Ge", 0.7543, 0.0003, 0.3457], ["Ge", 0.5053, 0.757, 0.3451], ["Ge", 0.7528, 0.4971, 0.3491], ["Ge", 0.125, 0.125, 0.3037], ["Ge", 0.375, 0.375, 0.3037], ["Ge", 0.125, 0.625, 0.3037], ["Ge", 0.375, 0.875, 0.3037], ["Ge", 0.625, 0.125, 0.3037], ["Ge", 0.875, 0.375, 0.3037], ["Ge", 0.625, 0.625, 0.3037], ["Ge", 0.875, 0.875, 0.3037], ["Ge", 0.0, 0.0, 0.2603], ["Ge", 0.25, 0.25, 0.2603], ["Ge", 0.0, 0.5, 0.2603], ["Ge", 0.25, 0.75, 0.2603], ["Ge", 0.5, 0.0, 0.2603], ["Ge", 0.75, 0.25, 0.2603], ["Ge", 0.5, 0.5, 0.2603], ["Ge", 0.75, 0.75, 0.2603], ["Ge", 0.125, 0.375, 0.217], ["Ge", 0.375, 0.125, 0.217], ["Ge", 0.125, 0.875, 0.217], ["Ge", 0.375, 0.625, 0.217], ["Ge", 0.625, 0.375, 0.217], ["Ge", 0.875, 0.125, 0.217], ["Ge", 0.625, 0.875, 0.217], ["Ge", 0.875, 0.625, 0.217], ["Ge", 0.0, 0.25, 0.1736], ["Ge", 0.25, 0.0, 0.1736], ["Ge", 0.0, 0.75, 0.1736], ["Ge", 0.25, 0.5, 0.1736], ["Ge", 0.5, 0.25, 0.1736], ["Ge", 0.75, 0.0, 0.1736], ["Ge", 0.5, 0.75, 0.1736], ["Ge", 0.75, 0.5, 0.1736], ["Ge", 0.125, 0.125, 0.1302], ["Ge", 0.375, 0.375, 0.1302], ["Ge", 0.125, 0.625, 0.1302], ["Ge", 0.375, 0.875, 0.1302], ["Ge", 0.625, 0.125, 0.1302], ["Ge", 0.875, 0.375, 0.1302], ["Ge", 0.625, 0.625, 0.1302], ["Ge", 0.875, 0.875, 0.1302], ["Ge", 0.0058, 0.9969, 0.0856], ["Ge", 0.2533, 0.2493, 0.0851], ["Ge", 0.0007, 0.503, 0.0886], ["Ge", 0.2492, 0.7513, 0.0841], ["Ge", 0.5024, 0.0007, 0.0829], ["Ge", 0.7488, 0.2533, 0.086], ["Ge", 0.5061, 0.4977, 0.084], ["Ge", 0.7555, 0.7507, 0.0841], ["Ge", 0.1467, 0.4016, 0.0471], ["Ge", 0.3826, 0.1339, 0.0375], ["Ge", 0.1267, 0.8776, 0.0374], ["Ge", 0.3844, 0.6302, 0.0411], ["Ge", 0.6136, 0.3561, 0.0377], ["Ge", 0.894, 0.141, 0.047], ["Ge", 0.6486, 0.8924, 0.0379], ["Ge", 0.8619, 0.601, 0.0431], ["Ge", 0.0117, 0.2845, 0.0071], ["Ge", 0.2749, 0.9854, 0.9914], ["Ge", 0.0029, 0.7252, 0.0022], ["Ge", 0.2909, 0.4935, 0.9895], ["Ge", 0.4732, 0.2593, 0.9795], ["Ge", 0.7829, 0.0372, 0.9958], ["Ge", 0.5008, 0.7779, 0.9984], ["Ge", 0.7553, 0.4282, 0.9841], ["O", 0.8114, 0.5759, 0.5338], ["O", 0.2909, 0.2867, 0.5431], ["Si", 0.3818, 0.7589, 0.5961], ["O", 0.3985, 0.8908, 0.9898], ["O", 0.7473, 0.577, 0.965], ["Si", 0.9852, 0.2226, 0.8735], ["Si", 0.3081, 0.4805, 0.7277], ["Al", 0.1718, 0.2483, 0.7237], ["O", 0.8026, 0.6775, 0.8913], ["O", 0.8974, 0.596, 0.7495], ["O", 0.4496, 0.5028, 0.7301], ["Si", 0.5424, 0.5832, 0.7558], ["Al", 0.1514, 0.6538, 0.5527], ["Al", 0.4278, 0.95, 0.6696], ["Al", 0.4321, 0.784, 0.8358], ["O", 0.0256, 0.5772, 0.5637], ["O", 0.5135, 0.7433, 0.9407], ["Si", 0.884, 0.1092, 0.7156], ["O", 0.6703, 0.5183, 0.7541], ["O", 0.426, 0.4727, 0.4658], ["Al", 0.1697, 0.3945, 0.6504], ["O", 0.2275, 0.4266, 0.6022], ["Si", 0.3991, 0.6657, 0.9224], ["O", 0.3493, 0.3525, 0.9939], ["O", 0.0021, 0.0259, 0.7254], ["O", 0.2355, 0.1204, 0.7465], ["Si", 0.7157, 0.9322, 0.6691], ["Al", 0.3705, 0.8746, 0.4994], ["O", 0.5868, 0.893, 0.6841], ["O", 0.8085, 0.7097, 0.8115], ["Al", 0.3282, 0.2094, 0.781], ["O", 0.0605, 0.3327, 0.8918], ["O", 0.1906, 0.2419, 0.6683], ["O", 0.9429, 0.379, 0.5329], ["O", 0.4613, 0.8834, 0.795], ["O", 0.7318, 0.3048, 0.5513], ["Si", 0.8947, 0.3502, 0.6674], ["Si", 0.538, 0.5553, 0.5722], ["Si", 0.0882, 0.5713, 0.9305], ["O", 0.6225, 0.9766, 0.759], ["O", 0.2402, 0.59, 0.7494], ["Si", 0.8069, 0.4845, 0.746], ["O", 0.1118, 0.0368, 0.536], ["Si", 0.8586, 0.8792, 0.9303], ["O", 0.4383, 0.4098, 0.8552], ["O", 0.0274, 0.9625, 0.8073], ["Si", 0.5478, 0.0993, 0.8798], ["O", 0.2895, 0.3399, 0.7438], ["Al", 0.5856, 0.8601, 0.9065], ["O", 0.4253, 0.1554, 0.87], ["Si", 0.9311, 0.2735, 0.7791], ["O", 0.4232, 0.486, 0.5508], ["Al", 0.1971, 0.7175, 0.7722], ["O", 0.9049, 0.382, 0.9872], ["Si", 0.2846, 0.418, 0.5591], ["O", 0.6384, 0.5433, 0.8545], ["O", 0.6289, 0.6033, 0.4365], ["O", 0.1642, 0.4556, 0.9472], ["O", 0.1117, 0.6562, 0.9701], ["O", 0.4888, 0.9063, 0.4676], ["O", 0.925, 0.9479, 0.5767], ["O", 0.3982, 0.8589, 0.5552], ["Al", 0.8028, 0.8809, 0.5975], ["O", 0.5949, 0.6204, 0.532], ["O", 0.8202, 0.2566, 0.4793], ["O", 0.3527, 0.7122, 0.4856], ["O", 0.8218, 0.4271, 0.7007], ["O", 0.2309, 0.5223, 0.5264], ["O", 0.545, 0.0033, 0.9157], ["O", 0.9074, 0.7513, 0.9538], ["Si", 0.9164, 0.7032, 0.7814], ["Al", 0.7086, 0.6799, 0.8505], ["O", 0.9566, 0.2455, 0.826], ["Si", 0.6984, 0.3412, 0.5982], ["O", 0.0188, 0.4051, 0.6557], ["O", 0.8135, 0.3559, 0.6255], ["O", 0.7456, 0.7531, 0.4849], ["Si", 0.3946, 0.0074, 0.567], ["O", 0.3512, 0.0355, 0.5195], ["Al", 0.0331, 0.9674, 0.8608], ["O", 0.2634, 0.2654, 0.8227], ["O", 0.2815, 0.2871, 0.9134], ["O", 0.5987, 0.0353, 0.8385], ["O", 0.4519, 0.1226, 0.781], ["O", 0.1134, 0.7731, 0.5238], ["O", 0.1632, 0.6218, 0.4378], ["Si", 0.5008, 0.5302, 0.8476], ["O", 0.6426, 0.2022, 0.8895], ["O", 0.7205, 0.864, 0.9314], ["O", 0.2926, 0.079, 0.5907], ["O", 0.3834, 0.8823, 0.8751], ["O", 0.9329, 0.8192, 0.7525], ["O", 0.2361, 0.8904, 0.4693], ["O", 0.5908, 0.7844, 0.8585], ["Al", 0.2576, 0.9798, 0.7252], ["O", 0.1939, 0.1951, 0.4808], ["O", 0.9936, 0.951, 0.4675], ["O", 0.9053, 0.2104, 0.6808], ["O", 0.7167, 0.3626, 0.9373], ["Al", 0.5353, 0.8614, 0.74], ["O", 0.2578, 0.4754, 0.6822], ["O", 0.6292, 0.1137, 0.4515], ["O", 0.0569, 0.6985, 0.803], ["O", 0.9194, 0.9002, 0.8875], ["Si", 0.7414, 0.2287, 0.9226], ["O", 0.897, 0.9727, 0.9657], ["Si", 0.5352, 0.0151, 0.7953], ["O", 0.8502, 0.1689, 0.7585], ["O", 0.1515, 0.864, 0.8744], ["O", 0.9167, 0.1573, 0.5464], ["Al", 0.2017, 0.1097, 0.6373], ["O", 0.0691, 0.1135, 0.6095], ["O", 0.484, 0.5978, 0.8023], ["Si", 0.842, 0.6274, 0.9331], ["Si", 0.5815, 0.0989, 0.617], ["Al", 0.1009, 0.9077, 0.5028], ["Al", 0.1473, 0.7199, 0.85], ["O", 0.8669, 0.2112, 0.9009], ["Al", 0.3495, 0.2846, 0.8654], ["Si", 0.0243, 0.9252, 0.7607], ["O", 0.3939, 0.9093, 0.7202], ["O", 0.3798, 0.5467, 0.947], ["Si", 0.8527, 0.2713, 0.5282], ["O", 0.1291, 0.6136, 0.8863], ["O", 0.0983, 0.2338, 0.9648], ["Si", 0.725, 0.6879, 0.5292], ["O", 0.695, 0.0066, 0.6225], ["O", 0.4868, 0.662, 0.599], ["O", 0.2571, 0.006, 0.6717], ["O", 0.2626, 0.6935, 0.5862], ["O", 0.5553, 0.712, 0.7381], ["O", 0.7846, 0.0235, 0.6974], ["O", 0.0615, 0.1056, 0.8774], ["Si", 0.154, 0.3149, 0.9286], ["O", 0.618, 0.2347, 0.6144], ["O", 0.4243, 0.638, 0.874], ["O", 0.9511, 0.5382, 0.9282], ["O", 0.2857, 0.751, 0.9264], ["O", 0.2426, 0.9824, 0.9376], ["O", 0.4851, 0.0825, 0.6512], ["O", 0.3955, 0.8559, 0.6297], ["O", 0.5264, 0.0536, 0.5732], ["O", 0.62, 0.4623, 0.5952], ["O", 0.7991, 0.8354, 0.6481], ["Si", 0.9423, 0.5211, 0.5304], ["Al", 0.3674, 0.564, 0.5024], ["Si", 0.2713, 0.8807, 0.9046], ["O", 0.7373, 0.7865, 0.5632], ["Si", 0.0021, 0.0641, 0.5704], ["O", 0.9793, 0.545, 0.4827], ["O", 0.0433, 0.287, 0.7487], ["O", 0.1609, 0.8674, 0.7484], ["Al", 0.2379, 0.1462, 0.5293], ["O", 0.7237, 0.1443, 0.963], ["O", 0.8501, 0.3904, 0.7793], ["O", 0.2753, 0.7365, 0.8185]]}, "structure_after_r2scan": {"lattice_angstrom": [[11.361, 0.0, 0.0], [0.0, 11.361, 0.0], [0.0, 0.0, 32.728]], "sites_fractional": [["Ge", 0.0278, 0.0203, 0.424], ["Ge", 0.1823, 0.1817, 0.4304], ["Ge", 0.0234, 0.5327, 0.4375], ["Ge", 0.2396, 0.747, 0.4427], ["Ge", 0.5181, 0.0058, 0.4345], ["Ge", 0.7278, 0.2127, 0.4392], ["Ge", 0.4977, 0.5121, 0.4274], ["Ge", 0.7156, 0.7184, 0.4374], ["Ge", 0.1218, 0.3698, 0.3962], ["Ge", 0.3682, 0.1192, 0.3948], ["Ge", 0.1284, 0.8674, 0.3857], ["Ge", 0.3669, 0.638, 0.3877], ["Ge", 0.6223, 0.3634, 0.3933], ["Ge", 0.8694, 0.1229, 0.3892], ["Ge", 0.628, 0.8713, 0.3912], ["Ge", 0.8732, 0.6264, 0.3936], ["Ge", 0.9963, 0.2547, 0.3484], ["Ge", 0.2544, 0.9972, 0.3467], ["Ge", 0.9951, 0.7455, 0.3472], ["Ge", 0.2447, 0.4971, 0.3495], ["Ge", 0.4939, 0.244, 0.3494], ["Ge", 0.7489, 0.996, 0.3472], ["Ge", 0.5006, 0.7535, 0.3468], ["Ge", 0.7491, 0.4953, 0.3501], ["Ge", 0.125, 0.125, 0.3037], ["Ge", 0.375, 0.375, 0.3037], ["Ge", 0.125, 0.625, 0.3037], ["Ge", 0.375, 0.875, 0.3037], ["Ge", 0.625, 0.125, 0.3037], ["Ge", 0.875, 0.375, 0.3037], ["Ge", 0.625, 0.625, 0.3037], ["Ge", 0.875, 0.875, 0.3037], ["Ge", 0.0, 0.0, 0.2603], ["Ge", 0.25, 0.25, 0.2603], ["Ge", 0.0, 0.5, 0.2603], ["Ge", 0.25, 0.75, 0.2603], ["Ge", 0.5, 0.0, 0.2603], ["Ge", 0.75, 0.25, 0.2603], ["Ge", 0.5, 0.5, 0.2603], ["Ge", 0.75, 0.75, 0.2603], ["Ge", 0.125, 0.375, 0.217], ["Ge", 0.375, 0.125, 0.217], ["Ge", 0.125, 0.875, 0.217], ["Ge", 0.375, 0.625, 0.217], ["Ge", 0.625, 0.375, 0.217], ["Ge", 0.875, 0.125, 0.217], ["Ge", 0.625, 0.875, 0.217], ["Ge", 0.875, 0.625, 0.217], ["Ge", 0.0, 0.25, 0.1736], ["Ge", 0.25, 0.0, 0.1736], ["Ge", 0.0, 0.75, 0.1736], ["Ge", 0.25, 0.5, 0.1736], ["Ge", 0.5, 0.25, 0.1736], ["Ge", 0.75, 0.0, 0.1736], ["Ge", 0.5, 0.75, 0.1736], ["Ge", 0.75, 0.5, 0.1736], ["Ge", 0.125, 0.125, 0.1302], ["Ge", 0.375, 0.375, 0.1302], ["Ge", 0.125, 0.625, 0.1302], ["Ge", 0.375, 0.875, 0.1302], ["Ge", 0.625, 0.125, 0.1302], ["Ge", 0.875, 0.375, 0.1302], ["Ge", 0.625, 0.625, 0.1302], ["Ge", 0.875, 0.875, 0.1302], ["Ge", 0.0029, 0.9974, 0.0875], ["Ge", 0.2531, 0.248, 0.0862], ["Ge", 0.001, 0.499, 0.0895], ["Ge", 0.2477, 0.7509, 0.0845], ["Ge", 0.4997, 0.9996, 0.0834], ["Ge", 0.7486, 0.2513, 0.0878], ["Ge", 0.5027, 0.5, 0.086], ["Ge", 0.7444, 0.7573, 0.0854], ["Ge", 0.1416, 0.3946, 0.0481], ["Ge", 0.3718, 0.1235, 0.0391], ["Ge", 0.1192, 0.8784, 0.0395], ["Ge", 0.3802, 0.6265, 0.0425], ["Ge", 0.6132, 0.3592, 0.0429], ["Ge", 0.8874, 0.1343, 0.0485], ["Ge", 0.6399, 0.8918, 0.0365], ["Ge", 0.8677, 0.6171, 0.0488], ["Ge", 0.0033, 0.2787, 0.0114], ["Ge", 0.2671, 0.9781, 0.9949], ["Ge", 0.9918, 0.7339, 0.0037], ["Ge", 0.2805, 0.4883, 0.9952], ["Ge", 0.4719, 0.2591, 0.9895], ["Ge", 0.7735, 0.0353, 0.9978], ["Ge", 0.4933, 0.7702, 0.0006], ["Ge", 0.7464, 0.4181, 0.9897], ["O", 0.791, 0.5714, 0.5378], ["O", 0.2652, 0.284, 0.548], ["Si", 0.3606, 0.7563, 0.5989], ["O", 0.3799, 0.8745, 0.002], ["O", 0.7451, 0.5744, 0.9796], ["Si", 0.967, 0.2154, 0.8761], ["Si", 0.2876, 0.4721, 0.7325], ["Al", 0.1521, 0.2429, 0.7267], ["O", 0.7598, 0.6607, 0.902], ["O", 0.8774, 0.5904, 0.7548], ["O", 0.4292, 0.4964, 0.736], ["Si", 0.5228, 0.5808, 0.7593], ["Al", 0.1302, 0.6537, 0.5546], ["Al", 0.4045, 0.9455, 0.6729], ["Al", 0.4183, 0.7673, 0.8371], ["O", 0.0063, 0.5745, 0.5655], ["O", 0.4991, 0.7379, 0.944], ["Si", 0.8622, 0.1033, 0.7192], ["O", 0.6511, 0.5162, 0.7594], ["O", 0.4101, 0.4714, 0.4687], ["Al", 0.1487, 0.3891, 0.6534], ["O", 0.209, 0.4281, 0.6064], ["Si", 0.3844, 0.6578, 0.9262], ["O", 0.3437, 0.3481, 0.999], ["O", 0.9799, 0.0191, 0.7298], ["O", 0.2139, 0.1138, 0.7502], ["Si", 0.6942, 0.9295, 0.6721], ["Al", 0.3557, 0.8756, 0.5028], ["O", 0.5664, 0.8905, 0.6887], ["O", 0.8012, 0.6948, 0.8212], ["Al", 0.3039, 0.201, 0.7853], ["O", 0.0367, 0.3282, 0.8955], ["O", 0.1716, 0.2364, 0.6718], ["O", 0.922, 0.3753, 0.5386], ["O", 0.4391, 0.8776, 0.7997], ["O", 0.7111, 0.2981, 0.5555], ["Si", 0.8725, 0.345, 0.6708], ["Si", 0.5176, 0.5524, 0.5746], ["Si", 0.0711, 0.5689, 0.9349], ["O", 0.602, 0.9729, 0.7656], ["O", 0.2211, 0.5816, 0.7548], ["Si", 0.7871, 0.4789, 0.7502], ["O", 0.0936, 0.0368, 0.5397], ["Si", 0.8404, 0.8762, 0.9309], ["O", 0.4153, 0.4001, 0.8551], ["O", 0.0154, 0.9584, 0.8112], ["Si", 0.524, 0.0939, 0.887], ["O", 0.2693, 0.3324, 0.7494], ["Al", 0.5622, 0.8589, 0.9058], ["O", 0.401, 0.1495, 0.8787], ["Si", 0.9115, 0.2679, 0.782], ["O", 0.402, 0.4831, 0.5537], ["Al", 0.1798, 0.7119, 0.7756], ["O", 0.8961, 0.3879, 0.9995], ["Si", 0.2626, 0.4171, 0.5625], ["O", 0.6179, 0.5274, 0.8576], ["O", 0.6141, 0.6028, 0.4439], ["O", 0.1431, 0.4526, 0.9519], ["O", 0.0962, 0.6559, 0.9742], ["O", 0.4761, 0.9083, 0.4724], ["O", 0.9062, 0.9438, 0.5808], ["O", 0.378, 0.8593, 0.5592], ["Al", 0.7834, 0.8766, 0.6007], ["O", 0.5755, 0.6183, 0.5351], ["O", 0.8048, 0.2523, 0.4835], ["O", 0.3385, 0.711, 0.4899], ["O", 0.8025, 0.4213, 0.7053], ["O", 0.2108, 0.5202, 0.5293], ["O", 0.5216, 0.9982, 0.9235], ["O", 0.8839, 0.7511, 0.9587], ["Si", 0.8995, 0.695, 0.7872], ["Al", 0.6896, 0.6637, 0.8555], ["O", 0.9392, 0.2374, 0.8289], ["Si", 0.6756, 0.3379, 0.6016], ["O", 0.998, 0.3982, 0.6598], ["O", 0.7886, 0.3527, 0.63], ["O", 0.7334, 0.7526, 0.4892], ["Si", 0.3737, 0.0079, 0.5703], ["O", 0.3314, 0.0366, 0.5232], ["Al", 0.0228, 0.9613, 0.864], ["O", 0.2366, 0.2495, 0.8279], ["O", 0.2623, 0.293, 0.9166], ["O", 0.5725, 0.0238, 0.8464], ["O", 0.4302, 0.1183, 0.7896], ["O", 0.0906, 0.775, 0.5275], ["O", 0.1465, 0.6237, 0.4484], ["Si", 0.4804, 0.5202, 0.85], ["O", 0.6179, 0.1984, 0.8972], ["O", 0.7023, 0.8697, 0.9297], ["O", 0.2743, 0.074, 0.5962], ["O", 0.3797, 0.8647, 0.8804], ["O", 0.909, 0.8146, 0.76], ["O", 0.221, 0.8882, 0.4734], ["O", 0.5746, 0.7707, 0.8606], ["Al", 0.2347, 0.9736, 0.7281], ["O", 0.1772, 0.1953, 0.4822], ["O", 0.9826, 0.9563, 0.4697], ["O", 0.8825, 0.2056, 0.685], ["O", 0.7152, 0.364, 0.9409], ["Al", 0.5161, 0.8612, 0.7431], ["O", 0.2347, 0.4654, 0.6876], ["O", 0.6198, 0.1104, 0.4551], ["O", 0.0411, 0.6923, 0.8072], ["O", 0.9129, 0.8839, 0.89], ["Si", 0.726, 0.227, 0.9261], ["O", 0.8821, 0.9706, 0.966], ["Si", 0.5122, 0.0077, 0.8014], ["O", 0.83, 0.1629, 0.7625], ["O", 0.1433, 0.8593, 0.8782], ["O", 0.8964, 0.154, 0.5515], ["Al", 0.1816, 0.1039, 0.6405], ["O", 0.0479, 0.1075, 0.614], ["O", 0.4653, 0.5998, 0.8068], ["Si", 0.8227, 0.6224, 0.9412], ["Si", 0.5589, 0.0974, 0.6212], ["Al", 0.0853, 0.9083, 0.5055], ["Al", 0.1315, 0.7143, 0.8533], ["O", 0.8472, 0.2014, 0.9031], ["Al", 0.3269, 0.2772, 0.8683], ["Si", 0.0043, 0.919, 0.7648], ["O", 0.3731, 0.9075, 0.7244], ["O", 0.3664, 0.541, 0.9523], ["Si", 0.833, 0.2672, 0.5323], ["O", 0.1101, 0.6124, 0.8909], ["O", 0.0815, 0.2309, 0.9674], ["Si", 0.7064, 0.6846, 0.5325], ["O", 0.6732, 0.0059, 0.6269], ["O", 0.4651, 0.6584, 0.6017], ["O", 0.2346, 0.9998, 0.6753], ["O", 0.2406, 0.6925, 0.5888], ["O", 0.5338, 0.7104, 0.7426], ["O", 0.762, 0.0167, 0.7025], ["O", 0.0429, 0.0989, 0.8831], ["Si", 0.1338, 0.315, 0.931], ["O", 0.5939, 0.2338, 0.6193], ["O", 0.4068, 0.6247, 0.8785], ["O", 0.9332, 0.5369, 0.9347], ["O", 0.272, 0.7441, 0.9318], ["O", 0.2391, 0.9737, 0.9415], ["O", 0.464, 0.0783, 0.6559], ["O", 0.3742, 0.846, 0.6348], ["O", 0.5054, 0.0528, 0.5774], ["O", 0.5981, 0.4595, 0.5985], ["O", 0.7778, 0.8326, 0.6515], ["Si", 0.9214, 0.5166, 0.5328], ["Al", 0.3476, 0.5606, 0.505], ["Si", 0.2627, 0.8713, 0.9079], ["O", 0.7158, 0.7814, 0.5676], ["Si", 0.9831, 0.0602, 0.5741], ["O", 0.9524, 0.5341, 0.4843], ["O", 0.0244, 0.2818, 0.7522], ["O", 0.1398, 0.8596, 0.7521], ["Al", 0.2166, 0.1464, 0.5304], ["O", 0.7139, 0.1528, 0.9695], ["O", 0.8301, 0.3849, 0.7839], ["O", 0.2588, 0.7286, 0.8223]]}, "definitions": "The barrier for holes is the channel's valence edge less the insulator's, and that for electrons is the insulator's conduction edge less the channel's. By our own rule, the glass's valence edge passes over one filled level for every 20 anions, which in oxides usually puts it 0.2 to 0.7 eV under the highest, and with nitrogen can put it further. Its conduction edge passes over up to as many empty levels that are spread over fewer than ten atoms.", "run_times": ["r²SCAN and HSE06 on the channel's crystal in our DFT code (8 atoms): 44 s on 16 vCPUs (Intel Xeon).", "melt, quench and vibrations of the glass with PET-MAD, 6 runs (112 atoms): 2,626 to 3,510 s each on 4 vCPUs (AMD EPYC).", "r²SCAN relaxation of the glass in our DFT code, 6 runs (112 atoms): 91 to 248 s each on 16 vCPUs (AMD EPYC, Intel Xeon).", "levels of the glass in our DFT code, once with HSE06 and twice with dielectric-dependent PBE0, 6 runs (112 atoms): 170 to 353 s each on 16 vCPUs (AMD EPYC, Intel Xeon).", "melt and quench of the insulator on the channel with PET-MAD, 10 runs (244 atoms): 674 to 1,602 s each on 16 vCPUs (AMD EPYC, Intel Xeon).", "r²SCAN relaxation of the stack in our DFT code, 10 runs (244 atoms): 196 to 440 s each on 16 vCPUs (AMD EPYC, Intel Xeon)."]}